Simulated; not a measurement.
{"conductor": "Ir (fcc)", "boundary": "Σ3 (111)[1-10] symmetric tilt boundary (the coherent twin)", "disorientation_deg": 60.0, "guest": "W", "series": ["The resistance that guests add to the Σ3 (111)[1-10] symmetric tilt boundary of Ir (fcc)", "The resistance that W adds to conductors' grain boundaries"], "method": "Landauer transmission at zero bias between two semi-infinite perfect crystals, from plane-wave PAW DFT in our DFT code, in r²SCAN, PBEsol, LAK (the meta-GGA of Lebeda, Aschebrock and Kümmel) and PBEsol+SOC (with spin–orbit coupling), all on one structure. The junction's potential comes from a slab of 69 atoms, with about 15 Å or more of each crystal, k-points that span 38 Å or more, a Gaussian smearing of 0.1 eV and no search for lower electronic states. Each crystal's potential comes from a bulk run of its own. The plane waves fade out smoothly around 570 eV in r²SCAN, 330 eV in PBEsol, 570 eV in LAK and 330 eV in PBEsol+SOC. The conductance per area, G, is averaged over the electrons' energies at 300 K, with the atoms at rest, and is summed over 1,099 inequivalent k-points in r²SCAN, which the program refined. With G₁ and G₂ the perfect crystals' ballistic conductances, the specific resistance is 1/G − (1/G₁ + 1/G₂)/2, a formula that takes the arriving electrons' directions to be randomised. 1 fΩ m² is 10⁻¹⁵ Ω m². Those sizes and methods are of the cell with 5.21 guests per nm². The clean boundary has the same cutoffs, in its own repeat.", "structure_found_by": "The clean boundary is flat, ordered and at 0 K. 3,887 trials on interatomic potentials, ranked by the learned potential PET-MAD, proposed its forms. r²SCAN relaxed the best in a periodic bicrystal, whose boundaries are about 13 Å apart, and this is the lowest that ended soundly, or the simplest that ties with it. It was then set between two perfect crystals at r²SCAN's lattice, which were held at the offset of that bicrystal's grains, and r²SCAN relaxed the 20 Å between them again, in a slab with about 7 Å or more of each. At 1.3 guests per nm², a learned potential proposed the guest's sites, r²SCAN relaxed 2 of them, and the lowest sound one was taken. Each denser cell starts from that site in a smaller repeat, with no new search, so it needn't be the lowest form at its coverage, and whether it would form wasn't calculated. Every cell was relaxed as a bicrystal with guests at one of its two boundaries, whose grains could part and slide, and then between perfect crystals as the clean one was. The guests are an ordered array, and not a random one. The dilute guest had no moment over 0.1 μB, so no cell has spin.", "tests": "On 15 ordered grain boundaries in 11 conductors, 25 Å of each crystal in the slab changed the resistance by at most 0.5%. Relaxing a region about 10 Å thicker around each of those boundaries changed its resistance by at most 2%. As a second code, SIESTA with TBtrans repeated 200 of our smaller ordered boundaries in PBEsol, on the same structures and by the same formula. Of those, 95 had a guest, and 183 were drawn at random. It gave no result on 2 more. Our DFT code's whole resistance differed from SIESTA's by a median 1.3%, and by at most 20%. In seven null tests, in which the guest was the host's own atom in a shaken supercell, the resistance came within 1.5% of the clean boundary's, and our margin for a real change is twice that. Without the refined run, what the guests add in the main method moved by a median 0.2% of the clean boundary's resistance, and by at most 3%, in 51 cells of 19 cases. A null test at copper's coherent twin was then 3.6% off, so without that run the margin is 7% at a boundary that reflects under a tenth.", "lab_check": "We found no usable measurement of what a known amount of an impurity adds to a boundary's resistance. On elemental metals' clean boundaries this method missed its lab check, as in earlier studies, since real polycrystals resisted up to several times as much.", "the_dilute_site": {"about": "In r²SCAN, PBEsol and RPBE, on r²SCAN's structures, scaled to each method's lattice, at a fixed length and at 0 K. A negative energy favours the boundary over the guest's lowest site in the bulk. In 20 tests, twice the area moved such an energy by about 0.04 eV on average (3 to 6% of the mean size), and by 0.2 eV at most. The lab check above isn't of these energies.", "sort": "in place of Ir", "distance_from_the_boundary's_plane_A": 2.2, "segregation_energy_eV": {"r²SCAN": -0.08, "PBEsol": -0.08, "RPBE": -0.07}}, "by_coverage": [{"guests_per_nm2": 1.3, "guests'_spacing_along_their_rows_and_between_those_A": [9.4, 8.2], "doubts": ["Some of these results are doubtful; see the notes after them."], "results": {"r²SCAN": {"specific_resistance_fOhm_m2": 0.171, "conductance_per_fOhm_m2": 1.43, "perfect_crystal's_ballistic_conductance_per_fOhm_m2": 1.89, "percent_of_channels_reflected": 24.4, "program's_estimate_of_the_k_sum's_error_in_the_conductance_percent": 0.8}, "PBEsol": {"specific_resistance_fOhm_m2": 0.165, "conductance_per_fOhm_m2": 1.455, "perfect_crystal's_ballistic_conductance_per_fOhm_m2": 1.92, "percent_of_channels_reflected": 24.0, "program's_estimate_of_the_k_sum's_error_in_the_conductance_percent": 0.6}, "LAK": {"specific_resistance_fOhm_m2": 0.178, "conductance_per_fOhm_m2": 1.397, "perfect_crystal's_ballistic_conductance_per_fOhm_m2": 1.86, "percent_of_channels_reflected": 24.9, "program's_estimate_of_the_k_sum's_error_in_the_conductance_percent": 0.8}, "PBEsol+SOC": {"specific_resistance_fOhm_m2": 0.207, "conductance_per_fOhm_m2": 1.319, "perfect_crystal's_ballistic_conductance_per_fOhm_m2": 1.81, "percent_of_channels_reflected": 27.3, "program's_estimate_of_the_k_sum's_error_in_the_conductance_percent": 0.9}}, "clean_boundary's_specific_resistance_fOhm_m2": {"r²SCAN": 0.0979, "PBEsol": 0.0965, "LAK": 0.0996, "PBEsol+SOC": 0.138}, "added_resistance_fOhm_m2": {"r²SCAN": 0.0731, "PBEsol": 0.0687, "LAK": 0.0789, "PBEsol+SOC": 0.069}, "added_as_percent_of_the_clean": {"r²SCAN": 75, "PBEsol": 71, "LAK": 79, "PBEsol+SOC": 50}, "agreement": "All 4 methods with a value have it raise the resistance, by 50% to 79%.", "in_r²SCAN": {"guest's_neighbours_within_1.25_times_its_shortest_bonds_A": {"Ir": [2.7, 2.7, 2.7, 2.7, 2.7, 2.7, 2.7, 2.7, 2.7, 2.72, 2.72, 2.72]}, "widening_over_the_clean_boundary_A": 0.01, "grains'_slide_from_the_start_A": 0.0, "largest_change_in_a_distance_under_3.5_A_from_the_start_A": 0.0, "guest's_Bader_charge_e": 1.37}, "notes_on_the_results": {"doubts": ["In r²SCAN and PBEsol and LAK and PBEsol+SOC this cell or the clean one lacks the second, refined self-consistent run, so their difference is less sure."]}}, {"guests_per_nm2": 3.12, "guests'_spacing_along_their_rows_and_between_those_A": [4.7, 6.8], "doubts": ["Some of these results are doubtful; see the notes after them."], "results": {"r²SCAN": {"specific_resistance_fOhm_m2": 0.286, "conductance_per_fOhm_m2": 1.224, "perfect_crystal's_ballistic_conductance_per_fOhm_m2": 1.89, "percent_of_channels_reflected": 35.1, "program's_estimate_of_the_k_sum's_error_in_the_conductance_percent": 0.9}, "PBEsol": {"specific_resistance_fOhm_m2": 0.275, "conductance_per_fOhm_m2": 1.251, "perfect_crystal's_ballistic_conductance_per_fOhm_m2": 1.91, "percent_of_channels_reflected": 34.4, "program's_estimate_of_the_k_sum's_error_in_the_conductance_percent": 0.8}, "LAK": {"specific_resistance_fOhm_m2": 0.302, "conductance_per_fOhm_m2": 1.19, "perfect_crystal's_ballistic_conductance_per_fOhm_m2": 1.86, "percent_of_channels_reflected": 35.9, "program's_estimate_of_the_k_sum's_error_in_the_conductance_percent": 0.9}, "PBEsol+SOC": {"specific_resistance_fOhm_m2": 0.323, "conductance_per_fOhm_m2": 1.142, "perfect_crystal's_ballistic_conductance_per_fOhm_m2": 1.81, "percent_of_channels_reflected": 36.9, "program's_estimate_of_the_k_sum's_error_in_the_conductance_percent": 0.9}}, "clean_boundary's_specific_resistance_fOhm_m2": {"r²SCAN": 0.0979, "PBEsol": 0.0965, "LAK": 0.0996, "PBEsol+SOC": 0.138}, "added_resistance_fOhm_m2": {"r²SCAN": 0.189, "PBEsol": 0.179, "LAK": 0.202, "PBEsol+SOC": 0.186}, "added_as_percent_of_the_clean": {"r²SCAN": 193, "PBEsol": 185, "LAK": 203, "PBEsol+SOC": 135}, "agreement": "All 4 methods with a value have it raise the resistance, by 135% to 203%.", "in_r²SCAN": {"guest's_neighbours_within_1.25_times_its_shortest_bonds_A": {"Ir": [2.7, 2.7, 2.7, 2.7, 2.71, 2.71, 2.71, 2.71, 2.71, 2.72, 2.73, 2.73]}, "widening_over_the_clean_boundary_A": 0.02, "grains'_slide_from_the_start_A": 0.0, "largest_change_in_a_distance_under_3.5_A_from_the_start_A": 0.06, "guest's_Bader_charge_e": 1.35}, "notes_on_the_results": {"doubts": ["In r²SCAN and PBEsol and LAK and PBEsol+SOC this cell or the clean one lacks the second, refined self-consistent run, so their difference is less sure."]}}, {"guests_per_nm2": 5.21, "guests'_spacing_along_their_rows_and_between_those_A": [4.7, 4.1], "doubts": ["Some of these results are doubtful; see the notes after them."], "results": {"r²SCAN": {"specific_resistance_fOhm_m2": 0.416, "conductance_per_fOhm_m2": 1.059, "perfect_crystal's_ballistic_conductance_per_fOhm_m2": 1.89, "percent_of_channels_reflected": 44.1, "program's_estimate_of_the_k_sum's_error_in_the_conductance_percent": 0.9}, "PBEsol": {"specific_resistance_fOhm_m2": 0.393, "conductance_per_fOhm_m2": 1.093, "perfect_crystal's_ballistic_conductance_per_fOhm_m2": 1.92, "percent_of_channels_reflected": 43.0, "program's_estimate_of_the_k_sum's_error_in_the_conductance_percent": 0.9}, "LAK": {"specific_resistance_fOhm_m2": 0.446, "conductance_per_fOhm_m2": 1.016, "perfect_crystal's_ballistic_conductance_per_fOhm_m2": 1.86, "percent_of_channels_reflected": 45.4, "program's_estimate_of_the_k_sum's_error_in_the_conductance_percent": 0.9}, "PBEsol+SOC": {"specific_resistance_fOhm_m2": 0.452, "conductance_per_fOhm_m2": 0.9973, "perfect_crystal's_ballistic_conductance_per_fOhm_m2": 1.82, "percent_of_channels_reflected": 45.1, "program's_estimate_of_the_k_sum's_error_in_the_conductance_percent": 0.5}}, "clean_boundary's_specific_resistance_fOhm_m2": {"r²SCAN": 0.0979, "PBEsol": 0.0965, "LAK": 0.0996, "PBEsol+SOC": 0.138}, "added_resistance_fOhm_m2": {"r²SCAN": 0.318, "PBEsol": 0.296, "LAK": 0.347, "PBEsol+SOC": 0.315}, "added_as_percent_of_the_clean": {"r²SCAN": 325, "PBEsol": 307, "LAK": 348, "PBEsol+SOC": 229}, "agreement": "All 4 methods with a value have it raise the resistance, by 229% to 348%.", "in_r²SCAN": {"guest's_neighbours_within_1.25_times_its_shortest_bonds_A": {"Ir": [2.7, 2.7, 2.7, 2.72, 2.72, 2.72, 2.72, 2.72, 2.72, 2.72, 2.72, 2.72]}, "widening_over_the_clean_boundary_A": 0.02, "grains'_slide_from_the_start_A": 0.0, "largest_change_in_a_distance_under_3.5_A_from_the_start_A": 0.04, "guest's_Bader_charge_e": 1.35}, "notes_on_the_results": {"doubts": ["In r²SCAN and PBEsol and LAK and PBEsol+SOC this cell or the clean one lacks the second, refined self-consistent run, so their difference is less sure."]}}], "the_boundary": {"about": "In r²SCAN, for the clean boundary in the periodic bicrystal. A bond joins atoms within 3.28 Å. An atom is disturbed if its neighbours lie, as a root mean square, over a tenth of the shortest bond from their places in either grain. So small an energy is sensitive to the k-points. ", "lattice_constants_A": [3.845, 3.845, 3.845], "energy_J_m2": 0.236, "excess_volume_A3_per_A2": 0.0, "repeat's_area_A2": 6.4, "the_boundary's_plane_is": "a mirror", "disturbed_atoms_per_nm2": 15.6, "net_bonds_missing_per_nm2": 0.0, "shortest_distances_A": {"bicrystal": {"Ir–Ir": 2.71}, "bulk": {"Ir–Ir": 2.72}}}, "structure_at_5.21_guests_per_nm2": {"guest's_place_among_the_atoms_between_counted_from_0": 11, "repeat_in_the_plane_A": [[4.0782, -2.3546, 0.0], [4.0782, 2.3546, 0.0]], "lower_crystal": {"fills_the_heights_below_A": 3.323, "vectors_A": [[1.3594, -2.3546, 0.0], [2.7188, 0.0, 0.0], [1.3594, -0.7849, 2.2199]], "atoms_A": [["Ir", 0.68, 1.178, 6.653]]}, "atoms_between_A": [["Ir", 3.399, -0.391, 4.43], ["Ir", 6.117, -0.391, 4.445], ["Ir", 0.68, -0.391, 4.43], ["Ir", 4.765, -1.172, 6.649], ["Ir", 3.391, 1.183, 6.649], ["Ir", 6.117, 1.17, 6.649], ["Ir", 2.039, 0.406, 8.901], ["Ir", 4.769, 0.388, 8.901], ["Ir", 7.466, 0.388, 8.901], ["Ir", 0.679, -0.391, 11.098], ["Ir", 3.398, -0.391, 11.098], ["W", 6.117, -0.391, 11.126], ["Ir", 4.748, -1.181, 13.32], ["Ir", 3.407, 1.174, 13.321], ["Ir", 2.038, -1.164, 13.32], ["Ir", 6.117, -0.391, 15.561], ["Ir", 0.679, -0.391, 15.563], ["Ir", 3.398, -0.391, 15.563], ["Ir", 2.038, 0.396, 17.771], ["Ir", 4.758, 0.393, 17.771], ["Ir", 3.397, -1.961, 17.771], ["Ir", 4.758, -1.175, 19.995], ["Ir", 3.398, 1.179, 19.995], ["Ir", 2.039, -1.176, 19.995], ["Ir", 3.398, -0.391, 22.215], ["Ir", 0.679, -0.391, 22.215], ["Ir", 6.117, -0.391, 22.216]], "upper_crystal": {"fills_the_heights_above_A": 23.328, "vectors_A": [[-1.3594, 2.3546, 0.0], [-2.7188, 0.0, 0.0], [-1.3594, 0.7849, 2.2199]], "atoms_A": [["Ir", 0.679, 1.179, 19.998]]}}, "run_times": ["r²SCAN relaxation between two leads, in our DFT code, 2 runs (15 to 45 atoms): 10 to 170 s each on 16 vCPUs (AMD EPYC, AMD EPYC 9755).", "r²SCAN relaxation of a bicrystal and its third vector, in our DFT code, 2 runs (144 atoms): 71 to 287 s each on 32 vCPUs (AMD EPYC, AMD EPYC 9755).", "r²SCAN relaxation between two leads, in our DFT code, 2 runs (75 to 180 atoms): 205 to 905 s each on 32 vCPUs (AMD EPYC, AMD EPYC 9755).", "r²SCAN transmission in our DFT code, in which at least one calculation stopped for want of memory: 660 s on 32 vCPUs (AMD EPYC 9755).", "r²SCAN transmission in our DFT code (276 atoms): 599 s on one H100.", "PBEsol transmission in our DFT code, 2 runs (115 to 276 atoms): 1,457 to 9,600 s each on 32 vCPUs (AMD EPYC, Intel Xeon).", "LAK transmission in our DFT code, in which at least one calculation stopped for want of memory: 416 s on 32 vCPUs (AMD EPYC 9755).", "LAK transmission in our DFT code (276 atoms): 553 s on one H100.", "PBEsol+SOC transmission in our DFT code, 3 runs (23 to 276 atoms): 32 to 2,843 s each on one H100.", "r²SCAN transmission in our DFT code, 2 runs (23 to 69 atoms): 168 to 1,702 s each on 16 vCPUs (Intel Xeon, Intel Xeon 6975P-C).", "PBEsol transmission in our DFT code, 2 runs (23 to 69 atoms): 119 to 1,317 s each on 16 vCPUs (AMD EPYC 9755, Intel Xeon).", "LAK transmission in our DFT code, 2 runs (23 to 69 atoms): 182 to 1,766 s each on 16 vCPUs (Intel Xeon, Intel Xeon 6975P-C).", "r²SCAN relaxation of a bicrystal and its third vector, in our DFT code, 4 runs (36 to 60 atoms): 13 to 169 s each on 16 vCPUs (AMD EPYC, Intel Xeon, Intel Xeon 6975P-C).", "r²SCAN transmission in our DFT code (115 atoms): 3,558 s on 32 vCPUs (Intel Xeon).", "LAK transmission in our DFT code (115 atoms): 1,299 s on 32 vCPUs (AMD EPYC).", "PBEsol+SOC transmission in our DFT code (69 atoms): 2,906 s on 32 vCPUs (AMD EPYC)."]}